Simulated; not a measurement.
{"material": "W₂B on InP(110)", "family": "metallic compounds on III–V and II–VI semiconductors", "design": {"semiconductor": "InP", "face": "(110)", "contact": "W2B"}, "name": "W₂B on InP(110)", "semiconductor": "InP", "semiconductor_face": "(110)", "contact": "W2B", "contact_structure": "relaxed from COD 1511333", "contact_space_group": "I4/mcm", "spin": "none, so any magnetic order is left out", "terminating_element": null, "segregated_element": null, "method": "Periodic cells of alternating semiconductor and contact, each with two interfaces and its own orientation of the contact, which takes the strain. The learned potential PET-MAD chose each cell's endings and arrangement. Our DFT code then relaxed all but the semiconductor's middle in r²SCAN (PAW, 480 eV). A barrier joins r²SCAN's Fermi level to the bulk's HSE06 band edges through the electrostatic potential in that middle, with spin–orbit coupling in the valence edge. It and the interface energy are means of the cell's two interfaces. The interface energy is against the bulk semiconductor and the strained contact, whose strain energy is the learned potential's, at the chemical potentials given, and against the pure element for any added atoms. A relaxation has settled once its forces are under 0.12 eV/Å and the next step promises under 0.03 eV, or once they are under 0.35 eV/Å and two steps have gained under 0.03 eV.", "check_against_measurements": {"summary": "This method failed its comparison with measurements on such contacts. Against 47 published barriers of cleanly laid contacts on III–V crystals, nearly all pure metals and two on an antimony-covered face, it was 0.30 eV off (root mean square), and 0.19 eV too low on average. The difference between two contacts on one crystal was 0.22 eV off, which is worse than the 0.17 eV of predicting none, though the difference between two semiconductors under one metal did beat that. These compounds, the ordered alloys and interface energies are unchecked. So these values are this method's, and aren't known to be a real contact's.", "properties": {}}, "notes": ["every interface is clean and at 0 K; the search lets the outer 3 to 4 Å of each crystal mix, which for a reactive metal can take up most or all of the contact, as that may be only 11 Å thick", "the search is short and can miss the lowest arrangement, and the barriers have no image lowering or band bending", "the k-mesh is shifted to leave out the zone's centre, so states at a band's very edge aren't sampled; a negative barrier means that the Fermi level lies in the band, and its size is rough", "VASP supplied the band edges' small steps from the k-mesh to the true extrema, and the spin–orbit shift"], "caution": "Some of these results are doubtful; see the notes after them.", "electron_barrier_eV": 0.22, "hole_barrier_eV": 1.11, "hse06_band_gap_eV": 1.34, "interface_energy_J_per_m2": 1.85, "values_are": "means over the cells", "cells_without_a_result": 0, "barrier_standard_error_eV": 0.09, "barrier_standard_error_is": "from the difference between a cell's two interfaces", "chemical_potentials_against_the_elements_eV": {"In": -0.38, "P": -0.38, "W": -0.2, "B": -0.4}, "cells": [{"contact_face": "(211)", "contact_strains_percent": [2.0, -3.5], "area_angstrom2": 98.6, "formula": "B36In52P56W72", "electron_barrier_eV": 0.26, "hole_barrier_eV": 1.07, "interface_energy_J_per_m2": 1.9, "rough_electron_barriers_at_the_semiconductors_upper_and_lower_faces_from_the_field_in_its_middle_eV": [0.48, 0.04], "k_mesh": [4, 2, 1], "largest_force_eV_per_angstrom": 0.101, "relaxation_settled": true, "thickest_mixed_layer_angstrom": 0.0, "contact_atoms": 108, "contact_atoms_over_3.6_angstrom_from_the_semiconductors": 72, "structure_from_the_learned_potential": {"lattice_angstrom": [[-4.174, 5.904, 0.0], [-12.523, -5.904, 0.0], [-0.206, 0.543, 41.132]], "species": ["W", "W", "W", "W", "W", "W", "W", "W", "W", "W", "W", "W", "B", "B", "B", "B", "W", "B", "B", "W", "W", "W", "W", "W", "W", "W", "W", "W", "B", "W", "B", "W", "B", "P", "P", "P", "P", "P", "P", "In", "In", "In", "In", "In", "In", "P", "P", "In", "In", "P", "P", "P", "P", "In", "P", "P", "In", "In", "In", "In", "In", "In", "In", "P", "P", "P", "P", "In", "In", "In", "In", "P", "P", "P", "P", "In", "In", "In", "In", "P", "P", "P", "P", "In", "In", "In", "In", "P", "P", "P", "P", "In", "In", "In", "In", "P", "P", "P", "P", "In", "In", "In", "In", "P", "P", "P", "P", "In", "P", "In", "P", "P", "P", "In", "In", "In", "P", "In", "P", "In", "In", "P", "P", "P", "In", "P", "In", "In", "P", "P", "In", "In", "In", "In", "In", "P", "P", "P", "P", "P", "P", "B", "B", "W", "B", "W", "W", "W", "W", "W", "W", "W", "W", "W", "B", "B", "W", "W", "B", "B", "B", "B", "W", "W", "W", "W", "W", "W", "W", "W", "W", "W", "W", "W", "B", "B", "B", "B", "B", "B", "W", "W", "W", "W", "W", "W", "W", "W", "W", "W", "W", "W", "B", "B", "B", "B", "B", "B", "W", "W", "W", "W", "W", "W", "W", "W", "W", "W", "W", "W", "B", "B", "B", "B", "B", "B"], "cartesian_positions_angstrom": [[-9.896, -4.442, -16.436], [-5.701, -2.454, -16.439], [-1.51, -0.477, -16.431], [-11.21, 0.852, -16.087], [-6.965, 0.202, -16.102], [-7.078, 2.838, -16.064], [-11.154, -1.794, -16.077], [-15.424, -1.12, -16.047], [-2.797, 2.156, -16.078], [-4.124, -0.428, -15.846], [-8.319, -2.389, -15.825], [-12.482, -4.343, -15.756], [-13.164, -0.641, -15.681], [-4.812, 3.332, -15.672], [-8.96, 1.383, -15.613], [-12.771, 1.725, -14.475], [-5.073, 1.511, -14.265], [-8.578, 3.744, -14.287], [-4.396, 5.689, -14.27], [-9.194, -0.462, -14.17], [-13.445, -2.41, -14.138], [-14.624, 0.216, -13.904], [-6.29, 4.233, -13.904], [-6.383, -0.999, -13.866], [-10.446, 2.255, -13.854], [-2.21, 0.959, -13.767], [-10.51, -2.994, -13.715], [-11.9, -0.27, -13.695], [-4.085, -0.485, -13.605], [-3.659, 3.59, -13.561], [-8.193, -2.44, -13.59], [-7.712, 1.751, -13.515], [-12.444, -4.462, -13.48], [-12.455, 1.884, -12.408], [-5.779, 2.555, -12.111], [-10.435, -1.17, -12.078], [-2.171, 2.625, -11.97], [-11.325, -4.506, -11.838], [-9.334, 2.132, -11.691], [-0.875, -0.361, -11.557], [-13.483, -0.835, -11.486], [-8.033, -0.234, -11.442], [-5.02, -0.375, -11.459], [-10.503, -2.901, -9.655], [-6.163, 2.95, -9.446], [-4.033, -1.383, -9.335], [-8.204, -1.672, -9.354], [-10.191, 2.884, -9.344], [-2.216, 2.909, -9.338], [-4.194, 4.532, -9.304], [-12.656, -1.52, -9.228], [-10.454, -4.328, -7.404], [-6.284, 1.465, -7.365], [-8.314, -0.093, -7.329], [-10.384, 1.399, -7.31], [-2.113, 1.459, -7.285], [-4.184, 0.025, -7.241], [-12.581, 0.078, -7.25], [-12.5, -5.835, -7.237], [-10.436, 2.952, -5.218], [-6.262, 2.952, -5.218], [-14.611, -2.952, -5.218], [-10.436, -2.952, -5.218], [-12.524, -1.476, -5.218], [-8.349, -1.476, -5.218], [-4.174, -1.476, -5.218], [-4.174, 4.428, -5.218], [-4.174, 0.0, -3.131], [0.0, 0.0, -3.131], [-12.524, 0.0, -3.131], [-8.349, 0.0, -3.131], [-10.436, 1.476, -3.131], [-6.262, 1.476, -3.131], [-2.087, 1.476, -3.131], [-10.436, -4.428, -3.131], [-2.087, 2.952, -1.044], [-10.436, -2.952, -1.044], [-10.436, 2.952, -1.044], [-6.262, 2.952, -1.044], [-4.174, -1.476, -1.044], [-4.174, 4.428, -1.044], [-12.524, -1.476, -1.044], [-8.349, -1.476, -1.044], [-12.524, 0.0, 1.044], [-8.349, 0.0, 1.044], [-4.174, 0.0, 1.044], [0.0, 0.0, 1.044], [-2.087, 1.476, 1.044], [-10.436, -4.428, 1.044], [-10.436, 1.476, 1.044], [-6.262, 1.476, 1.044], [-10.436, 2.952, 3.131], [-6.262, 2.952, 3.131], [-2.087, 2.952, 3.131], [-10.436, -2.952, 3.131], [-12.524, -1.476, 3.131], [-8.349, -1.476, 3.131], [-4.174, -1.476, 3.131], [-4.174, 4.428, 3.131], [-4.174, 0.0, 5.218], [-4.174, 5.904, 5.218], [-12.524, 0.0, 5.218], [-8.349, 0.0, 5.218], [-10.436, 1.476, 5.218], [-6.262, 1.476, 5.218], [-2.087, 1.476, 5.218], [-10.436, -4.428, 5.218], [-6.282, -2.912, 7.258], [-4.167, -1.481, 7.271], [-6.251, 2.965, 7.286], [-8.38, -1.476, 7.291], [-12.533, -1.516, 7.29], [-4.166, 4.436, 7.336], [-2.096, 2.915, 7.352], [-10.447, -2.996, 7.355], [-8.386, 0.103, 9.292], [-10.5, 1.492, 9.3], [-4.186, -0.041, 9.364], [-6.253, 1.499, 9.364], [-12.5, -0.092, 9.404], [-4.19, 5.894, 9.446], [-10.417, -4.5, 9.479], [-2.104, 1.466, 9.517], [-8.428, -1.43, 11.311], [-6.342, -2.944, 11.374], [-4.213, -1.517, 11.442], [-14.473, -2.788, 11.502], [-10.506, -2.938, 11.523], [-4.174, 4.386, 11.535], [-12.431, -1.341, 11.598], [-6.258, 2.823, 11.614], [-5.106, 0.48, 12.991], [-8.986, -0.468, 13.561], [-16.367, -0.248, 13.744], [-11.166, 1.615, 13.777], [-13.304, -0.116, 14.153], [-14.139, -3.341, 14.167], [-2.616, 0.522, 14.23], [-10.457, -3.194, 14.378], [-6.455, -1.28, 14.468], [-7.517, 3.476, 14.762], [-12.041, -0.112, 15.699], [-7.913, 1.779, 15.792], [-12.521, -4.18, 15.747], [-3.801, 3.86, 15.775], [-4.379, -0.28, 15.797], [-8.484, -2.256, 15.818], [-14.011, -1.594, 15.962], [-5.704, 5.081, 16.068], [-9.799, 0.442, 16.088], [-5.641, 2.39, 16.113], [-9.825, 3.07, 16.159], [-14.041, 1.125, 16.167], [-2.808, 1.839, 16.385], [-11.764, 1.637, 16.506], [-15.927, -0.367, 16.508], [-11.096, -2.094, 16.518], [-6.971, -0.117, 16.556], [-7.585, 3.738, 16.809], [-3.067, -0.031, 17.821], [-7.236, -1.988, 17.888], [-11.393, -3.911, 17.914], [-12.075, -0.134, 18.023], [-3.703, 3.802, 18.036], [-7.901, 1.844, 18.1], [-0.8, 0.541, 18.257], [-13.386, -2.732, 18.311], [-5.032, 1.21, 18.349], [-9.212, -0.767, 18.368], [-9.122, -3.4, 18.336], [-4.991, -1.424, 18.361], [-14.672, -0.087, 18.666], [-10.504, 1.875, 18.697], [-6.291, 3.864, 18.703], [-2.765, 1.76, 18.79], [-6.958, -0.198, 18.878], [-11.125, -2.184, 18.845], [-14.923, -1.909, 20.095], [-6.57, 2.029, 20.112], [-10.759, 0.05, 20.109], [-3.044, -0.059, 20.212], [-7.223, -2.044, 20.257], [-11.394, -4.015, 20.245], [-4.31, 2.585, 20.548], [-8.5, 0.612, 20.569], [-12.676, -1.366, 20.539], [-4.384, 5.216, 20.588], [-8.556, 3.237, 20.621], [-12.739, 1.255, 20.616], [-1.48, 1.953, 20.898], [-5.655, -0.008, 20.917], [-9.838, -1.986, 20.913], [-6.289, 3.8, 21.066], [-10.473, 1.813, 21.067], [-14.646, -0.158, 21.046], [-1.752, 0.127, 22.318], [-5.928, -1.84, 22.328], [-10.104, -3.815, 22.33], [-6.567, 1.963, 22.473], [-10.743, -0.019, 22.484], [-14.919, -1.982, 22.472], [-3.661, -1.284, 22.77], [-7.84, -3.263, 22.776], [-12.014, -5.231, 22.78], [-3.722, 1.341, 22.825], [-7.912, -0.634, 22.833], [-12.087, -2.604, 22.838], [-5.009, 3.993, 23.13], [-9.178, 2.017, 23.147], [-13.359, 0.037, 23.142], [-5.652, -0.091, 23.267], [-9.829, -2.077, 23.271], [-1.467, 1.881, 23.278], [-5.273, 2.174, 24.542], [-9.442, 0.206, 24.582], [-13.633, -1.776, 24.592]]}, "structure_relaxed_in_r2scan": {"lattice_angstrom": [[-4.174, 5.904, 0.0], [-12.523, -5.904, 0.0], [-0.223, 0.571, 41.136]], "species": ["W", "W", "W", "W", "W", "W", "W", "W", "W", "W", "W", "W", "B", "B", "B", "B", "W", "B", "B", "W", "W", "W", "W", "W", "W", "W", "W", "W", "B", "W", "B", "W", "B", "P", "P", "P", "P", "P", "P", "In", "In", "In", "In", "In", "In", "P", "P", "In", "In", "P", "P", "P", "P", "In", "P", "P", "In", "In", "In", "In", "In", "In", "In", "P", "P", "P", "P", "In", "In", "In", "In", "P", "P", "P", "P", "In", "In", "In", "In", "P", "P", "P", "P", "In", "In", "In", "In", "P", "P", "P", "P", "In", "In", "In", "In", "P", "P", "P", "P", "In", "In", "In", "In", "P", "P", "P", "P", "In", "P", "In", "P", "P", "P", "In", "In", "In", "P", "In", "P", "In", "In", "P", "P", "P", "In", "P", "In", "In", "P", "P", "In", "In", "In", "In", "In", "P", "P", "P", "P", "P", "P", "B", "B", "W", "B", "W", "W", "W", "W", "W", "W", "W", "W", "W", "B", "B", "W", "W", "B", "B", "B", "B", "W", "W", "W", "W", "W", "W", "W", "W", "W", "W", "W", "W", "B", "B", "B", "B", "B", "B", "W", "W", "W", "W", "W", "W", "W", "W", "W", "W", "W", "W", "B", "B", "B", "B", "B", "B", "W", "W", "W", "W", "W", "W", "W", "W", "W", "W", "W", "W", "B", "B", "B", "B", "B", "B"], "cartesian_positions_angstrom": [[-9.863, -4.438, -16.441], [-5.684, -2.455, -16.445], [-1.501, -0.467, -16.42], [-11.212, 0.837, -16.078], [-6.96, 0.209, -16.155], [-7.097, 2.844, -16.068], [-11.156, -1.79, -16.102], [-15.446, -1.129, -16.064], [-2.817, 2.154, -16.11], [-4.158, -0.424, -15.857], [-8.325, -2.408, -15.843], [-12.493, -4.346, -15.792], [-13.18, -0.641, -15.679], [-4.808, 3.357, -15.68], [-8.939, 1.394, -15.6], [-12.772, 1.71, -14.462], [-5.078, 1.538, -14.292], [-8.592, 3.727, -14.328], [-4.416, 5.659, -14.299], [-9.176, -0.466, -14.186], [-13.456, -2.437, -14.144], [-14.659, 0.213, -13.96], [-6.334, 4.257, -13.913], [-6.411, -0.986, -13.891], [-10.431, 2.258, -13.889], [-2.191, 0.97, -13.78], [-10.529, -2.982, -13.744], [-11.912, -0.28, -13.705], [-4.121, -0.426, -13.623], [-3.665, 3.594, -13.536], [-8.204, -2.472, -13.593], [-7.68, 1.758, -13.511], [-12.421, -4.449, -13.517], [-12.342, 1.848, -12.365], [-5.733, 2.617, -12.136], [-10.43, -1.178, -12.083], [-2.161, 2.63, -11.964], [-11.249, -4.469, -11.825], [-9.323, 2.123, -11.652], [-0.732, -0.305, -11.593], [-13.502, -0.794, -11.519], [-7.954, -0.275, -11.492], [-4.814, -1.117, -11.551], [-10.521, -2.824, -9.7], [-6.16, 2.935, -9.484], [-4.071, -1.488, -9.208], [-8.191, -1.641, -9.372], [-10.252, 2.805, -9.261], [-2.248, 2.947, -9.335], [-4.236, 4.562, -9.316], [-12.703, -1.488, -9.254], [-10.466, -4.281, -7.422], [-6.274, 1.482, -7.363], [-8.29, -0.092, -7.334], [-10.41, 1.337, -7.24], [-2.116, 1.479, -7.284], [-4.187, 0.057, -7.22], [-12.631, 0.071, -7.256], [-12.498, -5.814, -7.243], [-10.436, 2.952, -5.218], [-6.262, 2.952, -5.218], [-14.611, -2.952, -5.218], [-10.436, -2.952, -5.218], [-12.524, -1.476, -5.218], [-8.349, -1.476, -5.218], [-4.174, -1.476, -5.218], [-4.174, 4.428, -5.218], [-4.174, 0.0, -3.131], [0.0, 0.0, -3.131], [-12.524, 0.0, -3.131], [-8.349, 0.0, -3.131], [-10.436, 1.476, -3.131], [-6.262, 1.476, -3.131], [-2.087, 1.476, -3.131], [-10.436, -4.428, -3.131], [-2.087, 2.952, -1.044], [-10.436, -2.952, -1.044], [-10.436, 2.952, -1.044], [-6.262, 2.952, -1.044], [-4.174, -1.476, -1.044], [-4.174, 4.428, -1.044], [-12.524, -1.476, -1.044], [-8.349, -1.476, -1.044], [-12.524, 0.0, 1.044], [-8.349, 0.0, 1.044], [-4.174, 0.0, 1.044], [0.0, 0.0, 1.044], [-2.087, 1.476, 1.044], [-10.436, -4.428, 1.044], [-10.436, 1.476, 1.044], [-6.262, 1.476, 1.044], [-10.436, 2.952, 3.131], [-6.262, 2.952, 3.131], [-2.087, 2.952, 3.131], [-10.436, -2.952, 3.131], [-12.524, -1.476, 3.131], [-8.349, -1.476, 3.131], [-4.174, -1.476, 3.131], [-4.174, 4.428, 3.131], [-4.174, 0.0, 5.218], [-4.174, 5.904, 5.218], [-12.524, 0.0, 5.218], [-8.349, 0.0, 5.218], [-10.436, 1.476, 5.218], [-6.262, 1.476, 5.218], [-2.087, 1.476, 5.218], [-10.436, -4.428, 5.218], [-6.278, -2.91, 7.263], [-4.158, -1.487, 7.266], [-6.234, 2.96, 7.294], [-8.379, -1.474, 7.282], [-12.525, -1.513, 7.291], [-4.155, 4.441, 7.335], [-2.085, 2.913, 7.363], [-10.442, -2.997, 7.368], [-8.378, 0.113, 9.282], [-10.492, 1.503, 9.299], [-4.174, -0.076, 9.381], [-6.228, 1.48, 9.351], [-12.484, -0.098, 9.417], [-4.169, 5.9, 9.454], [-10.397, -4.497, 9.48], [-2.093, 1.458, 9.51], [-8.42, -1.43, 11.297], [-6.336, -2.931, 11.374], [-4.177, -1.551, 11.472], [-14.427, -2.786, 11.492], [-10.475, -2.96, 11.556], [-4.132, 4.386, 11.546], [-12.388, -1.338, 11.616], [-6.204, 2.809, 11.594], [-5.073, 0.486, 12.987], [-8.875, -0.467, 13.566], [-16.38, -0.287, 13.759], [-11.096, 1.549, 13.732], [-13.273, -0.091, 14.181], [-14.116, -3.372, 14.143], [-2.639, 0.505, 14.27], [-10.375, -3.264, 14.376], [-6.42, -1.264, 14.464], [-7.533, 3.52, 14.755], [-12.032, -0.095, 15.71], [-7.93, 1.824, 15.798], [-12.493, -4.19, 15.703], [-3.806, 3.848, 15.786], [-4.38, -0.26, 15.816], [-8.504, -2.253, 15.798], [-14.034, -1.635, 15.952], [-5.691, 5.085, 16.098], [-9.782, 0.42, 16.089], [-5.651, 2.388, 16.08], [-9.86, 3.074, 16.179], [-14.04, 1.091, 16.244], [-2.808, 1.858, 16.406], [-11.753, 1.658, 16.558], [-15.921, -0.346, 16.551], [-11.091, -2.124, 16.525], [-7.002, -0.097, 16.55], [-7.597, 3.774, 16.811], [-3.088, -0.005, 17.842], [-7.261, -1.952, 17.905], [-11.404, -3.944, 17.918], [-12.062, -0.155, 18.028], [-3.716, 3.803, 18.047], [-7.894, 1.868, 18.095], [-0.802, 0.549, 18.256], [-13.393, -2.746, 18.324], [-5.063, 1.223, 18.356], [-9.24, -0.761, 18.398], [-9.11, -3.392, 18.337], [-5.001, -1.407, 18.352], [-14.69, -0.108, 18.673], [-10.535, 1.884, 18.684], [-6.314, 3.879, 18.706], [-2.789, 1.758, 18.771], [-6.975, -0.198, 18.852], [-11.134, -2.203, 18.834], [-14.94, -1.9, 20.104], [-6.586, 2.057, 20.117], [-10.771, 0.071, 20.116], [-3.045, -0.055, 20.218], [-7.21, -2.033, 20.263], [-11.388, -4.018, 20.241], [-4.312, 2.594, 20.536], [-8.491, 0.632, 20.554], [-12.666, -1.368, 20.533], [-4.407, 5.22, 20.606], [-8.59, 3.249, 20.632], [-12.765, 1.249, 20.623], [-1.505, 1.959, 20.883], [-5.684, 0.009, 20.909], [-9.865, -1.983, 20.91], [-6.302, 3.808, 21.048], [-10.482, 1.818, 21.049], [-14.65, -0.163, 21.03], [-1.774, 0.152, 22.328], [-5.947, -1.809, 22.338], [-10.123, -3.802, 22.337], [-6.567, 1.987, 22.467], [-10.731, -0.007, 22.473], [-14.91, -1.972, 22.472], [-3.66, -1.259, 22.745], [-7.84, -3.239, 22.748], [-12.013, -5.21, 22.756], [-3.748, 1.367, 22.828], [-7.946, -0.614, 22.834], [-12.113, -2.589, 22.855], [-5.044, 4.024, 23.126], [-9.221, 2.044, 23.144], [-13.382, 0.058, 23.134], [-5.664, -0.07, 23.245], [-9.842, -2.053, 23.267], [-1.48, 1.9, 23.267], [-5.308, 2.205, 24.53], [-9.456, 0.226, 24.586], [-13.668, -1.752, 24.585]]}}, {"contact_face": "(001)", "contact_strains_percent": [6.2, 0.1], "area_angstrom2": 98.6, "formula": "B31In56P56W60", "electron_barrier_eV": 0.25, "hole_barrier_eV": 1.09, "interface_energy_J_per_m2": 1.71, "k_mesh": [4, 2, 1], "largest_force_eV_per_angstrom": 0.072, "relaxation_settled": true, "thickest_mixed_layer_angstrom": 0.0, "contact_atoms": 91, "contact_atoms_over_3.6_angstrom_from_the_semiconductors": 51, "structure_from_the_learned_potential": {"lattice_angstrom": [[-8.349, 0.0, 0.0], [-4.174, -11.807, 0.0], [0.752, -4.684, 40.897]], "species": ["B", "B", "B", "B", "B", "B", "W", "W", "W", "W", "W", "W", "W", "W", "W", "W", "W", "W", "B", "B", "B", "P", "P", "P", "P", "In", "In", "In", "In", "In", "In", "P", "P", "In", "In", "P", "P", "P", "P", "P", "In", "In", "In", "In", "P", "In", "In", "P", "In", "P", "P", "In", "P", "In", "In", "In", "In", "P", "P", "P", "P", "In", "In", "In", "In", "P", "P", "P", "P", "In", "In", "In", "In", "P", "P", "P", "P", "In", "In", "In", "In", "P", "P", "P", "P", "In", "In", "In", "In", "P", "P", "P", "P", "In", "In", "In", "In", "P", "P", "P", "P", "P", "In", "P", "P", "In", "P", "In", "In", "In", "In", "In", "P", "In", "P", "P", "P", "P", "P", "P", "In", "In", "P", "In", "In", "In", "In", "In", "In", "P", "P", "P", "P", "B", "B", "B", "B", "W", "W", "W", "W", "W", "W", "W", "W", "W", "W", "W", "W", "B", "B", "B", "B", "B", "B", "W", "W", "W", "W", "W", "W", "W", "W", "W", "W", "W", "W", "B", "B", "B", "B", "B", "B", "W", "W", "W", "W", "W", "W", "W", "W", "W", "W", "W", "W", "B", "B", "B", "B", "B", "B", "W", "W", "W", "W", "W", "W", "W", "W", "W", "W", "W", "W"], "cartesian_positions_angstrom": [[-7.616, -7.333, -17.123], [-7.612, -11.255, -17.112], [-7.517, -3.394, -16.967], [-3.429, -7.297, -16.936], [-3.385, -3.396, -16.958], [-11.805, -11.279, -16.881], [-2.624, -5.324, -15.844], [-8.235, -5.378, -15.81], [-7.055, -9.276, -15.8], [-9.71, -10.667, -15.785], [-4.115, -9.269, -15.778], [-4.07, -1.456, -15.758], [-5.482, -4.072, -15.762], [-1.126, -2.738, -15.749], [-6.873, -1.439, -15.746], [-9.701, -7.908, -15.752], [-1.449, 0.022, -15.733], [-5.658, -6.811, -15.738], [-7.486, -3.484, -15.096], [-3.438, -7.24, -15.055], [-11.804, -11.272, -14.984], [-7.737, -11.28, -14.409], [-7.77, -7.249, -14.248], [-4.295, -5.676, -14.065], [-8.519, -1.014, -13.915], [-2.728, -3.263, -13.6], [-10.697, -9.204, -13.471], [-5.536, -9.316, -13.394], [-5.608, -2.412, -13.277], [-8.212, -5.942, -11.83], [-4.254, -0.167, -11.694], [-6.28, -4.244, -11.501], [-2.013, -4.462, -11.446], [-4.213, -5.753, -11.408], [-0.03, -0.12, -11.372], [-10.463, -10.429, -11.31], [-6.306, -10.456, -11.294], [-8.324, -7.305, -9.556], [-4.195, -7.387, -9.454], [-4.149, -1.488, -9.428], [-10.399, -8.79, -9.362], [-2.085, -2.988, -9.352], [-6.297, -8.84, -9.333], [-6.236, -2.969, -9.31], [-8.339, -1.544, -9.302], [-8.346, -5.93, -7.343], [-4.169, -0.021, -7.322], [-10.413, -10.312, -7.314], [-4.171, -5.926, -7.311], [-2.085, -4.464, -7.289], [-6.271, -10.33, -7.284], [-4.166, -11.776, -7.281], [-6.254, -4.467, -7.275], [-6.262, -2.952, -5.218], [-2.087, -2.952, -5.218], [-6.262, -8.855, -5.218], [-10.436, -8.855, -5.218], [-8.349, -7.38, -5.218], [-4.174, -7.38, -5.218], [-4.174, -1.476, -5.218], [-8.349, -1.476, -5.218], [-4.174, 0.0, -3.131], [0.0, 0.0, -3.131], [-4.174, -5.904, -3.131], [-8.349, -5.904, -3.131], [-6.262, -4.428, -3.131], [-2.087, -4.428, -3.131], [-6.262, -10.331, -3.131], [-10.436, -10.331, -3.131], [-6.262, -8.855, -1.044], [-10.436, -8.855, -1.044], [-2.087, -2.952, -1.044], [-6.262, -2.952, -1.044], [-4.174, -1.476, -1.044], [-8.349, -1.476, -1.044], [-4.174, -7.38, -1.044], [-8.349, -7.38, -1.044], [-4.174, -5.904, 1.044], [-8.349, -5.904, 1.044], [0.0, 0.0, 1.044], [-4.174, 0.0, 1.044], [-6.262, -10.331, 1.044], [-10.436, -10.331, 1.044], [-2.087, -4.428, 1.044], [-6.262, -4.428, 1.044], [-2.087, -2.952, 3.131], [-6.262, -2.952, 3.131], [-10.436, -8.855, 3.131], [-6.262, -8.855, 3.131], [-4.174, -7.38, 3.131], [-8.349, -7.38, 3.131], [-8.349, -1.476, 3.131], [-4.174, -1.476, 3.131], [0.0, 0.0, 5.218], [-4.174, 0.0, 5.218], [-8.349, -5.904, 5.218], [-4.174, -5.904, 5.218], [-2.087, -4.428, 5.218], [-6.262, -4.428, 5.218], [-10.436, -10.331, 5.218], [-6.262, -10.331, 5.218], [-4.181, -7.412, 7.258], [-6.287, -8.838, 7.284], [-4.174, -1.502, 7.285], [-8.34, -1.505, 7.291], [-6.254, -2.977, 7.318], [-8.371, -7.362, 7.321], [-10.442, -8.884, 7.328], [-2.089, -2.97, 7.332], [-4.175, -5.95, 9.309], [-4.195, -0.001, 9.324], [-12.52, -11.795, 9.33], [-6.268, -10.363, 9.35], [-8.358, -5.853, 9.381], [-10.442, -10.312, 9.461], [-2.146, -4.445, 9.469], [-6.226, -4.426, 9.47], [-8.537, -1.748, 11.22], [-4.039, -7.491, 11.327], [-8.232, -7.402, 11.397], [-6.158, -8.912, 11.414], [-6.203, -2.764, 11.434], [-4.148, -1.251, 11.523], [-2.381, -3.163, 11.707], [-10.258, -8.986, 11.763], [-9.03, -11.162, 13.338], [-4.751, -6.312, 13.444], [-0.462, -0.828, 13.46], [-7.912, -6.054, 13.514], [-5.921, -9.636, 13.991], [-5.939, -2.641, 14.057], [-2.53, -4.1, 14.32], [-10.864, -8.084, 14.476], [-6.809, -8.092, 15.063], [-6.801, -4.115, 15.102], [-2.761, -0.301, 15.154], [-6.903, -0.115, 15.178], [-4.84, -11.328, 15.77], [-4.588, -3.619, 15.802], [-8.913, -4.746, 15.801], [-4.825, -0.869, 15.788], [-4.622, -8.601, 15.806], [-7.54, -10.072, 15.815], [-3.214, -6.077, 15.86], [-2.004, -2.204, 15.851], [-8.883, -7.472, 15.855], [-6.13, -6.107, 15.854], [-7.546, -2.15, 15.864], [-10.345, -10.017, 15.899], [-6.797, -8.095, 16.959], [-6.806, -4.124, 16.985], [-2.689, -0.215, 17.032], [-6.872, -0.201, 17.045], [-2.629, -4.15, 17.189], [-11.003, -8.052, 17.208], [-10.286, -6.105, 18.167], [-6.154, -2.175, 18.148], [-6.162, -10.038, 18.129], [-8.953, -11.392, 18.131], [-4.77, -7.426, 18.161], [-8.884, -3.497, 18.157], [-11.703, -10.047, 18.145], [-7.499, -6.101, 18.143], [-3.352, -2.167, 18.139], [-4.769, -4.781, 18.165], [-0.601, -0.827, 18.138], [-8.89, -8.714, 18.151], [-6.84, -0.2, 19.362], [-6.829, -8.078, 19.384], [-2.654, -4.136, 19.225], [-11.006, -8.068, 19.252], [-6.834, -4.14, 19.4], [-2.668, -0.205, 19.308], [-1.994, -2.181, 20.477], [-10.333, -10.02, 20.474], [-6.153, -6.108, 20.489], [-8.917, -7.433, 20.484], [-4.721, -3.508, 20.485], [-4.765, -11.375, 20.475], [-3.314, -6.094, 20.496], [-7.513, -2.16, 20.478], [-7.505, -10.057, 20.475], [-4.748, -0.838, 20.471], [-4.726, -8.706, 20.481], [-8.939, -4.767, 20.496], [-10.992, -8.068, 21.688], [-6.832, -4.132, 21.566], [-2.662, -0.209, 21.693], [-2.659, -4.149, 21.755], [-6.833, -0.196, 21.577], [-6.82, -8.076, 21.586], [-6.138, -10.038, 22.804], [-10.326, -6.117, 22.871], [-6.168, -2.169, 22.823], [-8.897, -3.488, 22.818], [-8.952, -11.364, 22.79], [-4.719, -7.452, 22.819], [-3.383, -2.168, 22.798], [-11.675, -10.039, 22.812], [-7.506, -6.099, 22.816], [-8.881, -8.691, 22.807], [-4.781, -4.783, 22.827], [-0.556, -0.837, 22.804]]}, "structure_relaxed_in_r2scan": {"lattice_angstrom": [[-8.349, 0.0, 0.0], [-4.174, -11.807, 0.0], [0.791, -4.652, 40.901]], "species": ["B", "B", "B", "B", "B", "B", "W", "W", "W", "W", "W", "W", "W", "W", "W", "W", "W", "W", "B", "B", "B", "P", "P", "P", "P", "In", "In", "In", "In", "In", "In", "P", "P", "In", "In", "P", "P", "P", "P", "P", "In", "In", "In", "In", "P", "In", "In", "P", "In", "P", "P", "In", "P", "In", "In", "In", "In", "P", "P", "P", "P", "In", "In", "In", "In", "P", "P", "P", "P", "In", "In", "In", "In", "P", "P", "P", "P", "In", "In", "In", "In", "P", "P", "P", "P", "In", "In", "In", "In", "P", "P", "P", "P", "In", "In", "In", "In", "P", "P", "P", "P", "P", "In", "P", "P", "In", "P", "In", "In", "In", "In", "In", "P", "In", "P", "P", "P", "P", "P", "P", "In", "In", "P", "In", "In", "In", "In", "In", "In", "P", "P", "P", "P", "B", "B", "B", "B", "W", "W", "W", "W", "W", "W", "W", "W", "W", "W", "W", "W", "B", "B", "B", "B", "B", "B", "W", "W", "W", "W", "W", "W", "W", "W", "W", "W", "W", "W", "B", "B", "B", "B", "B", "B", "W", "W", "W", "W", "W", "W", "W", "W", "W", "W", "W", "W", "B", "B", "B", "B", "B", "B", "W", "W", "W", "W", "W", "W", "W", "W", "W", "W", "W", "W"], "cartesian_positions_angstrom": [[-7.628, -7.37, -17.101], [-7.613, -11.284, -17.064], [-7.544, -3.425, -16.981], [-3.457, -7.325, -16.895], [-3.441, -3.423, -17.005], [-11.824, -11.307, -16.836], [-2.669, -5.326, -15.878], [-8.218, -5.418, -15.815], [-7.069, -9.295, -15.784], [-9.704, -10.71, -15.768], [-4.133, -9.291, -15.778], [-4.082, -1.484, -15.773], [-5.478, -4.057, -15.745], [-1.135, -2.789, -15.743], [-6.906, -1.479, -15.732], [-9.691, -7.917, -15.751], [-1.48, -0.013, -15.729], [-5.678, -6.822, -15.771], [-7.512, -3.528, -15.066], [-3.466, -7.243, -15.06], [-11.826, -11.304, -14.984], [-7.764, -11.305, -14.347], [-7.782, -7.278, -14.234], [-4.322, -5.71, -14.076], [-8.537, -1.05, -13.914], [-2.764, -3.242, -13.624], [-10.738, -9.218, -13.492], [-5.52, -9.337, -13.374], [-5.593, -2.391, -13.272], [-8.197, -5.95, -11.84], [-4.237, -0.133, -11.756], [-6.294, -4.216, -11.513], [-2.015, -4.447, -11.502], [-4.226, -5.699, -11.391], [-0.005, -0.1, -11.376], [-10.452, -10.411, -11.34], [-6.275, -10.455, -11.275], [-8.315, -7.307, -9.55], [-4.179, -7.361, -9.444], [-4.142, -1.47, -9.452], [-10.395, -8.789, -9.376], [-2.086, -2.985, -9.383], [-6.265, -8.826, -9.338], [-6.22, -2.956, -9.318], [-8.335, -1.545, -9.311], [-8.343, -5.928, -7.356], [-4.163, -0.023, -7.341], [-10.415, -10.312, -7.315], [-4.164, -5.913, -7.312], [-2.078, -4.451, -7.296], [-6.267, -10.324, -7.282], [-4.168, -11.776, -7.299], [-6.253, -4.459, -7.274], [-6.262, -2.952, -5.218], [-2.087, -2.952, -5.218], [-6.262, -8.855, -5.218], [-10.436, -8.855, -5.218], [-8.349, -7.38, -5.218], [-4.174, -7.38, -5.218], [-4.174, -1.476, -5.218], [-8.349, -1.476, -5.218], [-4.174, 0.0, -3.131], [0.0, 0.0, -3.131], [-4.174, -5.904, -3.131], [-8.349, -5.904, -3.131], [-6.262, -4.428, -3.131], [-2.087, -4.428, -3.131], [-6.262, -10.331, -3.131], [-10.436, -10.331, -3.131], [-6.262, -8.855, -1.044], [-10.436, -8.855, -1.044], [-2.087, -2.952, -1.044], [-6.262, -2.952, -1.044], [-4.174, -1.476, -1.044], [-8.349, -1.476, -1.044], [-4.174, -7.38, -1.044], [-8.349, -7.38, -1.044], [-4.174, -5.904, 1.044], [-8.349, -5.904, 1.044], [0.0, 0.0, 1.044], [-4.174, 0.0, 1.044], [-6.262, -10.331, 1.044], [-10.436, -10.331, 1.044], [-2.087, -4.428, 1.044], [-6.262, -4.428, 1.044], [-2.087, -2.952, 3.131], [-6.262, -2.952, 3.131], [-10.436, -8.855, 3.131], [-6.262, -8.855, 3.131], [-4.174, -7.38, 3.131], [-8.349, -7.38, 3.131], [-8.349, -1.476, 3.131], [-4.174, -1.476, 3.131], [0.0, 0.0, 5.218], [-4.174, 0.0, 5.218], [-8.349, -5.904, 5.218], [-4.174, -5.904, 5.218], [-2.087, -4.428, 5.218], [-6.262, -4.428, 5.218], [-10.436, -10.331, 5.218], [-6.262, -10.331, 5.218], [-4.189, -7.411, 7.252], [-6.29, -8.84, 7.298], [-4.178, -1.486, 7.286], [-8.351, -1.486, 7.306], [-6.262, -2.955, 7.312], [-8.377, -7.364, 7.318], [-10.45, -8.888, 7.344], [-2.094, -2.96, 7.339], [-4.212, -5.935, 9.299], [-4.217, 0.011, 9.338], [-12.533, -11.771, 9.361], [-6.288, -10.352, 9.364], [-8.371, -5.849, 9.384], [-10.454, -10.287, 9.486], [-2.163, -4.448, 9.45], [-6.251, -4.403, 9.446], [-8.574, -1.728, 11.273], [-4.069, -7.461, 11.316], [-8.254, -7.358, 11.426], [-6.187, -8.856, 11.408], [-6.225, -2.739, 11.413], [-4.165, -1.242, 11.529], [-2.414, -3.174, 11.7], [-10.282, -8.925, 11.814], [-9.111, -11.141, 13.302], [-4.767, -6.283, 13.418], [-0.514, -0.936, 13.555], [-7.882, -6.043, 13.532], [-5.902, -9.666, 13.983], [-5.964, -2.688, 14.051], [-2.512, -4.11, 14.28], [-10.837, -8.083, 14.412], [-6.784, -8.103, 15.052], [-6.8, -4.121, 15.105], [-2.723, -0.308, 15.149], [-6.891, -0.092, 15.151], [-4.791, -11.328, 15.826], [-4.578, -3.613, 15.815], [-8.933, -4.739, 15.802], [-4.809, -0.817, 15.789], [-4.596, -8.605, 15.804], [-7.513, -10.103, 15.798], [-3.197, -6.075, 15.836], [-2.029, -2.21, 15.832], [-8.889, -7.494, 15.849], [-6.116, -6.12, 15.854], [-7.508, -2.14, 15.874], [-10.346, -10.004, 15.916], [-6.799, -8.097, 16.929], [-6.793, -4.132, 16.926], [-2.666, -0.234, 17.044], [-6.874, -0.174, 17.006], [-2.624, -4.15, 17.169], [-11.006, -8.05, 17.178], [-10.282, -6.114, 18.158], [-6.171, -2.174, 18.16], [-6.177, -10.02, 18.136], [-8.932, -11.399, 18.146], [-4.8, -7.44, 18.142], [-8.849, -3.521, 18.137], [-11.696, -10.062, 18.179], [-7.484, -6.087, 18.155], [-3.34, -2.165, 18.155], [-4.78, -4.77, 18.168], [-0.549, -0.83, 18.15], [-8.87, -8.697, 18.139], [-6.817, -0.196, 19.425], [-6.812, -8.079, 19.403], [-2.639, -4.14, 19.204], [-10.992, -8.056, 19.228], [-6.824, -4.135, 19.452], [-2.653, -0.205, 19.28], [-1.98, -2.195, 20.476], [-10.298, -9.993, 20.482], [-6.112, -6.114, 20.478], [-8.879, -7.42, 20.49], [-4.675, -3.515, 20.486], [-4.79, -11.369, 20.458], [-3.296, -6.098, 20.501], [-7.522, -2.16, 20.498], [-7.496, -10.07, 20.481], [-4.721, -0.848, 20.475], [-4.654, -8.699, 20.491], [-8.954, -4.76, 20.488], [-10.983, -8.054, 21.738], [-6.809, -4.136, 21.528], [-2.645, -0.217, 21.725], [-2.633, -4.148, 21.773], [-6.817, -0.192, 21.524], [-6.803, -8.073, 21.582], [-6.13, -10.028, 22.792], [-10.284, -6.124, 22.864], [-6.155, -2.168, 22.822], [-8.844, -3.504, 22.831], [-8.945, -11.39, 22.806], [-4.738, -7.449, 22.822], [-3.359, -2.173, 22.81], [-11.66, -10.068, 22.785], [-7.457, -6.078, 22.81], [-8.906, -8.682, 22.801], [-4.782, -4.756, 22.852], [-0.504, -0.837, 22.801]]}}, {"contact_face": "(001)", "contact_strains_percent": [6.2, 0.1], "area_angstrom2": 98.6, "formula": "B30In48P48W60", "electron_barrier_eV": 0.06, "hole_barrier_eV": 1.28, "interface_energy_J_per_m2": 1.86, "k_mesh": [4, 2, 1], "largest_force_eV_per_angstrom": 0.108, "relaxation_settled": true, "thickest_mixed_layer_angstrom": 0.0, "contact_atoms": 90, "contact_atoms_over_3.6_angstrom_from_the_semiconductors": 51, "structure_from_the_learned_potential": {"lattice_angstrom": [[0.0, 5.904, 0.0], [-16.698, 0.0, 0.0], [1.855, 2.734, 36.707]], "species": ["B", "B", "B", "B", "B", "B", "W", "W", "W", "W", "W", "W", "W", "W", "W", "W", "W", "W", "B", "B", "B", "B", "P", "P", "P", "P", "In", "In", "In", "In", "In", "In", "P", "In", "P", "In", "P", "P", "P", "P", "P", "In", "P", "In", "In", "In", "In", "In", "In", "In", "P", "P", "P", "P", "In", "In", "In", "In", "P", "P", "P", "P", "In", "In", "In", "In", "P", "P", "P", "P", "In", "In", "In", "In", "P", "P", "P", "P", "In", "In", "In", "In", "P", "P", "P", "P", "In", "In", "In", "In", "P", "P", "P", "P", "In", "In", "In", "P", "P", "In", "P", "P", "P", "P", "P", "In", "P", "In", "In", "In", "In", "In", "In", "P", "In", "P", "P", "P", "B", "B", "W", "W", "W", "W", "W", "W", "W", "W", "W", "W", "W", "W", "B", "B", "B", "B", "B", "B", "W", "W", "W", "W", "W", "W", "W", "W", "W", "W", "W", "W", "B", "B", "B", "B", "B", "B", "W", "W", "W", "W", "W", "W", "W", "W", "W", "W", "W", "W", "B", "B", "B", "B", "B", "B", "W", "W", "W", "W", "W", "W", "W", "W", "W", "W", "W", "W"], "cartesian_positions_angstrom": [[-10.834, 2.592, -15.084], [-13.576, 5.502, -15.002], [-2.471, 5.545, -14.962], [-8.054, 5.566, -14.945], [-5.275, 2.538, -14.923], [-16.375, 2.584, -14.937], [-4.323, 4.476, -13.816], [-14.531, 1.486, -13.843], [-7.111, 3.628, -13.804], [-1.529, 3.622, -13.789], [-9.947, 4.452, -13.779], [-11.722, 0.697, -13.777], [-6.194, 0.604, -13.75], [-15.402, 4.541, -13.769], [-0.636, 0.642, -13.747], [-9.02, 1.671, -13.724], [-12.641, 3.559, -13.716], [-3.426, 1.571, -13.647], [-13.558, 5.57, -13.13], [-2.497, 5.454, -13.103], [-5.303, 2.606, -13.021], [-16.342, 2.582, -13.007], [-10.803, 2.552, -12.262], [-14.599, 2.984, -11.97], [-7.053, 2.054, -11.942], [-1.614, 2.084, -11.909], [-8.171, 5.356, -11.753], [-0.14, 5.297, -11.414], [-4.365, 0.146, -11.389], [-11.721, 5.377, -11.383], [-10.384, 2.843, -9.559], [-6.329, 2.882, -9.49], [-4.211, 4.382, -9.455], [-2.126, 2.861, -9.418], [-8.347, 4.447, -9.372], [-14.589, 3.097, -9.357], [-12.416, 4.396, -9.19], [-0.078, 4.405, -9.137], [-10.377, 1.502, -7.37], [-14.582, 1.5, -7.366], [-6.243, 1.462, -7.358], [-4.215, 5.824, -7.32], [-2.154, 1.445, -7.314], [-8.333, 5.898, -7.285], [-12.459, 0.07, -7.224], [-0.008, 0.107, -7.19], [-10.436, 2.952, -5.218], [-6.262, 2.952, -5.218], [-2.087, 2.952, -5.218], [-14.611, 2.952, -5.218], [-12.524, 4.428, -5.218], [-8.349, 4.428, -5.218], [-4.174, 4.428, -5.218], [0.0, 4.428, -5.218], [-8.349, 0.0, -3.131], [-4.174, 0.0, -3.131], [0.0, 0.0, -3.131], [-12.524, 0.0, -3.131], [-10.436, 1.476, -3.131], [-6.262, 1.476, -3.131], [-2.087, 1.476, -3.131], [-14.611, 1.476, -3.131], [-6.262, 2.952, -1.044], [-2.087, 2.952, -1.044], [-14.611, 2.952, -1.044], [-10.436, 2.952, -1.044], [-8.349, 4.428, -1.044], [-4.174, 4.428, -1.044], [0.0, 4.428, -1.044], [-12.524, 4.428, -1.044], [-4.174, 0.0, 1.044], [0.0, 0.0, 1.044], [-12.524, 0.0, 1.044], [-8.349, 0.0, 1.044], [-6.262, 1.476, 1.044], [-2.087, 1.476, 1.044], [-14.611, 1.476, 1.044], [-10.436, 1.476, 1.044], [-2.087, 2.952, 3.131], [-14.611, 2.952, 3.131], [-10.436, 2.952, 3.131], [-6.262, 2.952, 3.131], [-4.174, 4.428, 3.131], [0.0, 4.428, 3.131], [-12.524, 4.428, 3.131], [-8.349, 4.428, 3.131], [0.0, 0.0, 5.218], [-12.524, 0.0, 5.218], [-8.349, 0.0, 5.218], [-4.174, 0.0, 5.218], [-2.087, 1.476, 5.218], [-14.611, 1.476, 5.218], [-10.436, 1.476, 5.218], [-6.262, 1.476, 5.218], [-14.676, 3.037, 7.193], [-2.081, 3.016, 7.225], [-10.401, 2.972, 7.264], [-12.532, 4.398, 7.304], [-8.321, 4.418, 7.348], [-6.267, 2.88, 7.36], [-0.026, 4.526, 7.373], [-4.194, 4.41, 7.376], [-14.63, 1.598, 9.252], [-2.074, 1.516, 9.266], [-10.422, 1.422, 9.268], [-12.577, 0.068, 9.284], [-6.262, 1.307, 9.429], [-4.081, 5.827, 9.518], [-16.662, 0.076, 9.527], [-8.401, 5.74, 9.562], [-14.106, 3.021, 11.284], [-2.753, 2.818, 11.316], [-11.108, 2.435, 11.486], [-8.442, 3.948, 11.634], [-5.988, 2.37, 11.696], [-16.507, 4.817, 11.849], [-12.585, 0.038, 11.928], [-3.494, 5.47, 12.194], [-8.932, 5.36, 12.912], [-0.689, 2.312, 13.0], [-1.633, 4.332, 13.573], [-12.648, 4.168, 13.569], [-15.553, 3.34, 13.63], [-4.317, 3.524, 13.67], [-7.082, 4.326, 13.668], [-16.37, 0.491, 13.663], [-10.779, 0.346, 13.658], [-13.639, 1.308, 13.681], [-9.864, 3.388, 13.702], [-2.49, 1.33, 13.722], [-7.973, 1.302, 13.713], [-5.24, 0.369, 13.734], [-14.512, 5.268, 14.721], [-11.755, 2.312, 14.796], [-8.944, 5.278, 14.827], [-0.641, 2.395, 14.861], [-6.165, 2.374, 14.911], [-3.388, 5.303, 15.013], [-13.605, 3.374, 15.937], [-8.042, 3.376, 15.973], [-2.459, 3.352, 15.992], [-12.695, 0.401, 15.933], [-7.131, 0.424, 15.976], [-1.516, 0.411, 15.97], [-15.44, 1.353, 16.002], [-9.907, 1.359, 15.956], [-4.327, 1.369, 15.982], [-16.376, 4.312, 15.939], [-10.834, 4.315, 15.968], [-5.258, 4.316, 16.009], [-14.532, 5.305, 17.166], [-8.969, 5.32, 17.14], [-3.394, 5.314, 17.086], [-0.61, 2.362, 17.181], [-11.751, 2.351, 17.115], [-6.19, 2.36, 17.103], [-10.809, 0.42, 18.295], [-5.257, 0.415, 18.3], [-16.395, 0.406, 18.301], [-9.889, 3.38, 18.295], [-4.331, 3.378, 18.317], [-15.468, 3.37, 18.286], [-12.67, 4.306, 18.275], [-7.12, 4.299, 18.315], [-1.56, 4.299, 18.306], [-13.595, 1.354, 18.278], [-8.038, 1.358, 18.317], [-2.474, 1.347, 18.303], [-11.752, 2.363, 19.419], [-6.178, 2.368, 19.512], [-0.617, 2.355, 19.424], [-14.532, 5.311, 19.388], [-8.964, 5.318, 19.53], [-3.4, 5.302, 19.464], [-8.027, 3.371, 20.657], [-2.459, 3.358, 20.654], [-13.634, 3.362, 20.572], [-7.102, 0.425, 20.637], [-1.543, 0.393, 20.636], [-12.682, 0.414, 20.617], [-9.901, 1.375, 20.626], [-4.309, 1.36, 20.599], [-15.444, 1.35, 20.599], [-10.84, 4.32, 20.613], [-5.251, 4.31, 20.652], [-16.383, 4.306, 20.643]]}, "structure_relaxed_in_r2scan": {"lattice_angstrom": [[0.0, 5.904, 0.0], [-16.698, 0.0, 0.0], [1.844, 2.673, 36.66]], "species": ["B", "B", "B", "B", "B", "B", "W", "W", "W", "W", "W", "W", "W", "W", "W", "W", "W", "W", "B", "B", "B", "B", "P", "P", "P", "P", "In", "In", "In", "In", "In", "In", "P", "In", "P", "In", "P", "P", "P", "P", "P", "In", "P", "In", "In", "In", "In", "In", "In", "In", "P", "P", "P", "P", "In", "In", "In", "In", "P", "P", "P", "P", "In", "In", "In", "In", "P", "P", "P", "P", "In", "In", "In", "In", "P", "P", "P", "P", "In", "In", "In", "In", "P", "P", "P", "P", "In", "In", "In", "In", "P", "P", "P", "P", "In", "In", "In", "P", "P", "In", "P", "P", "P", "P", "P", "In", "P", "In", "In", "In", "In", "In", "In", "P", "In", "P", "P", "P", "B", "B", "W", "W", "W", "W", "W", "W", "W", "W", "W", "W", "W", "W", "B", "B", "B", "B", "B", "B", "W", "W", "W", "W", "W", "W", "W", "W", "W", "W", "W", "W", "B", "B", "B", "B", "B", "B", "W", "W", "W", "W", "W", "W", "W", "W", "W", "W", "W", "W", "B", "B", "B", "B", "B", "B", "W", "W", "W", "W", "W", "W", "W", "W", "W", "W", "W", "W"], "cartesian_positions_angstrom": [[-10.805, 2.614, -14.98], [-13.545, 5.542, -14.965], [-2.467, 5.568, -14.908], [-8.062, 5.61, -14.881], [-5.289, 2.607, -14.884], [-16.362, 2.64, -14.827], [-4.263, 4.477, -13.728], [-14.527, 1.487, -13.804], [-7.074, 3.726, -13.717], [-1.528, 3.662, -13.722], [-9.939, 4.5, -13.724], [-11.737, 0.745, -13.745], [-6.195, 0.628, -13.738], [-15.351, 4.589, -13.728], [-0.658, 0.709, -13.744], [-8.996, 1.696, -13.707], [-12.619, 3.622, -13.679], [-3.456, 1.581, -13.674], [-13.524, 5.613, -13.055], [-2.499, 5.522, -13.033], [-5.294, 2.625, -12.989], [-16.271, 2.609, -12.889], [-10.779, 2.57, -12.226], [-14.499, 3.04, -11.967], [-7.11, 2.025, -11.932], [-1.167, 2.177, -11.812], [-8.232, 5.399, -11.695], [-0.182, 5.255, -11.426], [-4.152, 0.554, -11.136], [-11.687, 5.417, -11.35], [-10.414, 2.846, -9.559], [-6.293, 2.86, -9.485], [-4.262, 4.434, -9.522], [-2.33, 2.748, -9.454], [-8.34, 4.395, -9.36], [-14.653, 3.128, -9.344], [-12.453, 4.41, -9.212], [-0.208, 4.32, -9.151], [-10.388, 1.499, -7.352], [-14.604, 1.493, -7.353], [-6.26, 1.454, -7.326], [-4.225, 5.807, -7.351], [-2.17, 1.432, -7.273], [-8.341, 5.885, -7.308], [-12.473, 0.07, -7.243], [-0.031, 0.077, -7.248], [-10.436, 2.952, -5.218], [-6.262, 2.952, -5.218], [-2.087, 2.952, -5.218], [-14.611, 2.952, -5.218], [-12.524, 4.428, -5.218], [-8.349, 4.428, -5.218], [-4.174, 4.428, -5.218], [0.0, 4.428, -5.218], [-8.349, 0.0, -3.131], [-4.174, 0.0, -3.131], [0.0, 0.0, -3.131], [-12.524, 0.0, -3.131], [-10.436, 1.476, -3.131], [-6.262, 1.476, -3.131], [-2.087, 1.476, -3.131], [-14.611, 1.476, -3.131], [-6.262, 2.952, -1.044], [-2.087, 2.952, -1.044], [-14.611, 2.952, -1.044], [-10.436, 2.952, -1.044], [-8.349, 4.428, -1.044], [-4.174, 4.428, -1.044], [0.0, 4.428, -1.044], [-12.524, 4.428, -1.044], [-4.174, 0.0, 1.044], [0.0, 0.0, 1.044], [-12.524, 0.0, 1.044], [-8.349, 0.0, 1.044], [-6.262, 1.476, 1.044], [-2.087, 1.476, 1.044], [-14.611, 1.476, 1.044], [-10.436, 1.476, 1.044], [-2.087, 2.952, 3.131], [-14.611, 2.952, 3.131], [-10.436, 2.952, 3.131], [-6.262, 2.952, 3.131], [-4.174, 4.428, 3.131], [0.0, 4.428, 3.131], [-12.524, 4.428, 3.131], [-8.349, 4.428, 3.131], [0.0, 0.0, 5.218], [-12.524, 0.0, 5.218], [-8.349, 0.0, 5.218], [-4.174, 0.0, 5.218], [-2.087, 1.476, 5.218], [-14.611, 1.476, 5.218], [-10.436, 1.476, 5.218], [-6.262, 1.476, 5.218], [-14.669, 3.044, 7.205], [-2.077, 3.02, 7.24], [-10.394, 2.978, 7.276], [-12.527, 4.408, 7.303], [-8.323, 4.438, 7.355], [-6.278, 2.875, 7.374], [-0.022, 4.536, 7.372], [-4.2, 4.406, 7.357], [-14.627, 1.614, 9.262], [-2.096, 1.526, 9.281], [-10.432, 1.452, 9.295], [-12.574, 0.101, 9.28], [-6.276, 1.283, 9.42], [-4.088, 5.807, 9.527], [-16.671, 0.107, 9.535], [-8.427, 5.744, 9.614], [-14.118, 2.977, 11.309], [-2.778, 2.833, 11.302], [-11.13, 2.436, 11.512], [-8.472, 3.902, 11.606], [-6.009, 2.396, 11.662], [-16.504, 4.847, 11.848], [-12.544, -0.001, 11.922], [-3.506, 5.478, 12.157], [-8.908, 5.349, 12.857], [-0.676, 2.336, 12.939], [-1.651, 4.35, 13.546], [-12.651, 4.129, 13.565], [-15.565, 3.376, 13.622], [-4.328, 3.524, 13.644], [-7.073, 4.315, 13.649], [-16.33, 0.541, 13.625], [-10.734, 0.377, 13.64], [-13.604, 1.316, 13.669], [-9.856, 3.359, 13.7], [-2.444, 1.315, 13.675], [-7.909, 1.277, 13.699], [-5.237, 0.393, 13.717], [-14.502, 5.27, 14.69], [-11.742, 2.303, 14.777], [-8.936, 5.28, 14.758], [-0.658, 2.423, 14.81], [-6.148, 2.368, 14.885], [-3.391, 5.32, 14.919], [-13.614, 3.384, 15.938], [-8.001, 3.385, 15.946], [-2.442, 3.364, 15.968], [-12.696, 0.391, 15.918], [-7.15, 0.402, 15.981], [-1.536, 0.437, 15.939], [-15.469, 1.34, 15.976], [-9.9, 1.337, 15.953], [-4.325, 1.365, 15.964], [-16.364, 4.306, 15.936], [-10.795, 4.31, 15.947], [-5.232, 4.304, 15.977], [-14.526, 5.304, 17.151], [-8.972, 5.29, 17.179], [-3.392, 5.324, 17.12], [-0.612, 2.359, 17.185], [-11.755, 2.349, 17.053], [-6.17, 2.352, 17.08], [-10.81, 0.399, 18.272], [-5.254, 0.417, 18.288], [-16.381, 0.42, 18.298], [-9.919, 3.324, 18.272], [-4.346, 3.381, 18.303], [-15.461, 3.369, 18.27], [-12.674, 4.275, 18.265], [-7.117, 4.277, 18.296], [-1.558, 4.312, 18.288], [-13.586, 1.335, 18.249], [-8.009, 1.334, 18.295], [-2.469, 1.373, 18.289], [-11.757, 2.352, 19.437], [-6.178, 2.343, 19.496], [-0.606, 2.369, 19.409], [-14.532, 5.315, 19.36], [-8.965, 5.292, 19.449], [-3.392, 5.313, 19.414], [-8.022, 3.353, 20.623], [-2.449, 3.383, 20.643], [-13.622, 3.371, 20.568], [-7.118, 0.42, 20.636], [-1.568, 0.413, 20.63], [-12.701, 0.407, 20.585], [-9.914, 1.34, 20.599], [-4.333, 1.33, 20.608], [-15.453, 1.34, 20.618], [-10.82, 4.316, 20.606], [-5.229, 4.283, 20.615], [-16.372, 4.312, 20.62]]}}, {"contact_face": "(110)", "contact_strains_percent": [4.8, 0.5], "area_angstrom2": 98.6, "formula": "B30In48P49W74", "electron_barrier_eV": 0.33, "hole_barrier_eV": 1.01, "interface_energy_J_per_m2": 1.93, "rough_electron_barriers_at_the_semiconductors_upper_and_lower_faces_from_the_field_in_its_middle_eV": [0.03, 0.62], "k_mesh": [4, 2, 1], "largest_force_eV_per_angstrom": 0.093, "relaxation_settled": true, "thickest_mixed_layer_angstrom": 0.4, "contact_atoms": 104, "contact_atoms_over_3.6_angstrom_from_the_semiconductors": 72, "structure_from_the_learned_potential": {"lattice_angstrom": [[-8.349, 0.0, 0.0], [-4.174, -11.807, 0.0], [4.73, 2.692, 39.016]], "species": ["W", "W", "W", "W", "W", "B", "B", "B", "B", "B", "B", "B", "B", "B", "B", "W", "W", "W", "W", "W", "W", "W", "W", "W", "W", "W", "W", "W", "W", "W", "P", "W", "In", "In", "P", "In", "P", "P", "P", "In", "P", "In", "In", "P", "In", "In", "P", "In", "P", "In", "P", "P", "P", "In", "In", "In", "In", "In", "In", "P", "P", "P", "P", "In", "In", "In", "In", "P", "P", "P", "P", "In", "In", "In", "In", "P", "P", "P", "P", "In", "In", "In", "In", "P", "P", "P", "P", "In", "In", "In", "In", "P", "P", "P", "P", "In", "In", "In", "In", "P", "P", "P", "P", "In", "P", "P", "In", "P", "In", "P", "In", "P", "In", "In", "In", "In", "P", "P", "P", "In", "In", "P", "P", "P", "P", "P", "In", "In", "W", "W", "W", "W", "W", "W", "W", "W", "W", "W", "W", "W", "W", "W", "W", "W", "W", "W", "B", "B", "B", "B", "B", "B", "B", "B", "B", "B", "W", "W", "W", "W", "W", "W", "W", "W", "W", "W", "W", "W", "W", "W", "W", "W", "W", "W", "W", "W", "B", "B", "B", "B", "B", "B", "B", "B", "B", "B", "W", "W", "W", "W", "W", "W", "W", "W", "W", "W", "W", "W", "W", "W", "W"], "cartesian_positions_angstrom": [[-6.106, -11.466, -16.153], [-6.042, -2.003, -16.092], [-6.043, -6.731, -16.073], [-1.865, -4.379, -16.065], [-10.223, -9.102, -16.052], [-3.889, -10.39, -15.533], [-6.231, -9.08, -15.52], [-8.001, -3.331, -15.494], [-8.023, -8.042, -15.484], [-10.426, -11.422, -15.489], [-2.119, -1.971, -15.49], [-10.371, -6.722, -15.466], [-3.854, -5.663, -15.442], [-6.207, -4.339, -15.445], [-3.879, -0.967, -15.451], [-8.207, -0.91, -14.833], [-3.969, -7.966, -14.751], [-8.183, -10.324, -14.759], [-4.02, -3.293, -14.753], [-8.156, -5.631, -14.742], [-5.47, -10.471, -13.788], [-1.159, -3.145, -13.655], [-6.695, -7.958, -13.62], [-5.47, -0.848, -13.628], [-9.467, -7.935, -13.587], [-5.344, -5.537, -13.581], [-11.064, -10.344, -13.547], [-2.513, -5.598, -13.527], [-6.789, -3.182, -13.534], [-2.662, -0.905, -13.516], [-4.516, -8.75, -12.458], [-3.873, -3.223, -12.117], [-8.195, -0.838, -11.981], [-8.048, -6.179, -11.675], [-9.855, -9.431, -11.68], [-7.366, -10.268, -11.63], [-1.683, -4.256, -11.586], [-4.162, -0.949, -11.559], [-6.022, -4.202, -11.47], [-3.837, -6.502, -11.271], [-8.322, -1.494, -9.476], [-2.342, -2.73, -9.429], [-6.345, -8.948, -9.3], [-8.252, -7.213, -9.287], [-10.302, -8.762, -9.23], [-5.865, -2.536, -9.179], [-4.186, -7.517, -9.048], [-4.233, -0.318, -7.512], [-2.088, -4.325, -7.363], [-0.014, 0.012, -7.356], [-6.217, -4.336, -7.323], [-10.368, -10.413, -7.309], [-6.366, -10.471, -7.265], [-8.324, -5.765, -7.244], [-4.155, -5.793, -7.198], [-6.262, -2.952, -5.218], [-2.087, -2.952, -5.218], [-6.262, -8.855, -5.218], [-10.436, -8.855, -5.218], [-8.349, -7.38, -5.218], [-4.174, -7.38, -5.218], [-4.174, -1.476, -5.218], [-8.349, -1.476, -5.218], [-4.174, 0.0, -3.131], [0.0, 0.0, -3.131], [-4.174, -5.904, -3.131], [-8.349, -5.904, -3.131], [-6.262, -4.428, -3.131], [-2.087, -4.428, -3.131], [-6.262, -10.331, -3.131], [-10.436, -10.331, -3.131], [-6.262, -8.855, -1.044], [-10.436, -8.855, -1.044], [-2.087, -2.952, -1.044], [-6.262, -2.952, -1.044], [-4.174, -1.476, -1.044], [-8.349, -1.476, -1.044], [-4.174, -7.38, -1.044], [-8.349, -7.38, -1.044], [-4.174, -5.904, 1.044], [-8.349, -5.904, 1.044], [0.0, 0.0, 1.044], [-4.174, 0.0, 1.044], [-6.262, -10.331, 1.044], [-10.436, -10.331, 1.044], [-2.087, -4.428, 1.044], [-6.262, -4.428, 1.044], [-2.087, -2.952, 3.131], [-6.262, -2.952, 3.131], [-10.436, -8.855, 3.131], [-6.262, -8.855, 3.131], [-4.174, -7.38, 3.131], [-8.349, -7.38, 3.131], [-8.349, -1.476, 3.131], [-4.174, -1.476, 3.131], [0.0, 0.0, 5.218], [-4.174, 0.0, 5.218], [-8.349, -5.904, 5.218], [-4.174, -5.904, 5.218], [-2.087, -4.428, 5.218], [-6.262, -4.428, 5.218], [-10.436, -10.331, 5.218], [-6.262, -10.331, 5.218], [-6.18, -8.744, 7.163], [-8.378, -7.484, 7.208], [-4.155, -7.268, 7.413], [-10.488, -8.855, 7.302], [-8.39, -1.46, 7.344], [-6.313, -2.887, 7.211], [-4.145, -1.52, 7.345], [-2.092, -3.075, 7.434], [-6.049, -10.292, 9.159], [-12.261, -11.675, 9.302], [-8.192, -11.733, 9.321], [-8.603, -6.168, 9.326], [-4.482, -5.857, 9.651], [-6.672, -4.494, 9.107], [-10.199, -10.178, 9.486], [-2.241, -4.562, 9.608], [-7.616, -3.246, 11.115], [-5.65, -8.947, 11.208], [-7.706, -7.193, 11.702], [-5.216, -4.024, 11.933], [-3.383, -7.455, 11.818], [-3.489, -0.606, 11.817], [-7.591, -0.572, 11.833], [-9.758, -9.37, 12.059], [-1.726, -4.143, 12.287], [-5.53, -6.332, 12.508], [-5.514, -1.723, 12.604], [-5.559, -11.44, 12.625], [-4.182, -8.845, 13.832], [-8.35, -6.422, 13.899], [-8.347, -1.815, 13.89], [-8.34, -11.177, 13.908], [-4.109, -4.093, 14.04], [-6.961, -8.792, 13.774], [-6.896, -4.104, 13.883], [-2.731, -6.423, 13.887], [-2.73, -1.757, 13.883], [-11.104, -11.18, 13.865], [-9.692, -8.754, 15.054], [-5.505, -6.415, 15.117], [-5.532, -11.14, 15.107], [-5.509, -1.693, 15.147], [-1.307, -4.054, 15.143], [-7.488, -7.684, 15.743], [-5.682, -8.735, 15.734], [-3.329, -0.609, 15.783], [-5.677, -4.014, 15.817], [-3.349, -10.027, 15.767], [-3.304, -5.348, 15.844], [-7.45, -2.982, 15.815], [-9.812, -6.377, 15.816], [-1.484, -1.65, 15.812], [-9.816, -11.103, 15.79], [-7.663, -10.002, 16.379], [-3.463, -7.681, 16.378], [-7.629, -5.311, 16.425], [-3.455, -2.938, 16.455], [-7.644, -0.578, 16.374], [-6.241, -7.651, 17.753], [-2.055, -5.284, 17.785], [-6.232, -2.926, 17.799], [-2.069, -0.558, 17.782], [-10.418, -10.002, 17.747], [-4.83, -9.968, 17.661], [-9.001, -7.624, 17.65], [-4.82, -5.256, 17.699], [-0.648, -2.898, 17.671], [-4.824, -0.522, 17.685], [-3.428, -7.586, 19.039], [-7.586, -5.231, 19.062], [-3.417, -2.86, 19.079], [-7.598, -0.507, 19.037], [-7.595, -9.953, 19.04], [-7.761, -7.554, 19.658], [-3.585, -5.184, 19.686], [-7.761, -2.83, 19.678], [-3.588, -0.464, 19.682], [-3.597, -9.91, 19.658], [-9.557, -6.531, 19.663], [-5.374, -4.162, 19.695], [-1.201, -1.804, 19.674], [-9.568, -11.241, 19.669], [-5.384, -8.883, 19.665], [-9.738, -8.849, 20.251], [-5.545, -6.483, 20.3], [-1.372, -4.126, 20.289], [-5.554, -1.754, 20.3], [-5.551, -11.207, 20.28], [-8.316, -6.45, 21.65], [-4.133, -4.089, 21.696], [-8.315, -1.746, 21.674], [-8.329, -11.182, 21.675], [-4.158, -8.822, 21.674], [-6.925, -8.799, 21.55], [-2.741, -6.439, 21.563], [-6.899, -4.07, 21.584], [-2.723, -1.714, 21.574], [-11.102, -11.163, 21.552]]}, "structure_relaxed_in_r2scan": {"lattice_angstrom": [[-8.349, 0.0, 0.0], [-4.174, -11.807, 0.0], [4.739, 2.767, 38.957]], "species": ["W", "W", "W", "W", "W", "B", "B", "B", "B", "B", "B", "B", "B", "B", "B", "W", "W", "W", "W", "W", "W", "W", "W", "W", "W", "W", "W", "W", "W", "W", "P", "W", "In", "In", "P", "In", "P", "P", "P", "In", "P", "In", "In", "P", "In", "In", "P", "In", "P", "In", "P", "P", "P", "In", "In", "In", "In", "In", "In", "P", "P", "P", "P", "In", "In", "In", "In", "P", "P", "P", "P", "In", "In", "In", "In", "P", "P", "P", "P", "In", "In", "In", "In", "P", "P", "P", "P", "In", "In", "In", "In", "P", "P", "P", "P", "In", "In", "In", "In", "P", "P", "P", "P", "In", "P", "P", "In", "P", "In", "P", "In", "P", "In", "In", "In", "In", "P", "P", "P", "In", "In", "P", "P", "P", "P", "P", "In", "In", "W", "W", "W", "W", "W", "W", "W", "W", "W", "W", "W", "W", "W", "W", "W", "W", "W", "W", "B", "B", "B", "B", "B", "B", "B", "B", "B", "B", "W", "W", "W", "W", "W", "W", "W", "W", "W", "W", "W", "W", "W", "W", "W", "W", "W", "W", "W", "W", "B", "B", "B", "B", "B", "B", "B", "B", "B", "B", "W", "W", "W", "W", "W", "W", "W", "W", "W", "W", "W", "W", "W", "W", "W"], "cartesian_positions_angstrom": [[-6.09, -11.517, -16.119], [-6.055, -2.058, -16.065], [-6.052, -6.778, -16.04], [-1.869, -4.406, -16.04], [-10.227, -9.134, -16.042], [-3.883, -10.429, -15.524], [-6.241, -9.158, -15.503], [-8.031, -3.372, -15.48], [-8.042, -8.094, -15.465], [-10.469, -11.443, -15.476], [-2.132, -2.01, -15.461], [-10.411, -6.754, -15.447], [-3.853, -5.707, -15.428], [-6.19, -4.389, -15.416], [-3.849, -1.02, -15.441], [-8.235, -0.948, -14.858], [-3.992, -8.019, -14.792], [-8.21, -10.401, -14.776], [-4.02, -3.314, -14.742], [-8.155, -5.683, -14.768], [-5.476, -10.508, -13.762], [-1.175, -3.194, -13.651], [-6.702, -7.994, -13.638], [-5.476, -0.904, -13.65], [-9.47, -7.992, -13.586], [-5.322, -5.53, -13.558], [-11.066, -10.384, -13.54], [-2.518, -5.609, -13.52], [-6.811, -3.227, -13.527], [-2.677, -0.932, -13.5], [-4.52, -8.744, -12.469], [-3.868, -3.279, -12.087], [-8.177, -0.887, -12.006], [-8.024, -6.263, -11.69], [-9.874, -9.459, -11.664], [-7.394, -10.294, -11.615], [-1.657, -4.305, -11.577], [-4.273, -0.989, -11.545], [-6.044, -4.199, -11.429], [-3.852, -6.496, -11.256], [-8.24, -1.484, -9.517], [-2.156, -2.853, -9.457], [-6.36, -8.984, -9.319], [-8.233, -7.213, -9.289], [-10.302, -8.727, -9.235], [-5.684, -2.354, -9.152], [-4.207, -7.521, -9.061], [-4.31, -0.249, -7.472], [-2.064, -4.354, -7.34], [-0.038, 0.007, -7.386], [-6.182, -4.278, -7.374], [-10.425, -10.367, -7.3], [-6.395, -10.477, -7.26], [-8.267, -5.748, -7.252], [-4.164, -5.789, -7.205], [-6.262, -2.952, -5.218], [-2.087, -2.952, -5.218], [-6.262, -8.855, -5.218], [-10.436, -8.855, -5.218], [-8.349, -7.38, -5.218], [-4.174, -7.38, -5.218], [-4.174, -1.476, -5.218], [-8.349, -1.476, -5.218], [-4.174, 0.0, -3.131], [0.0, 0.0, -3.131], [-4.174, -5.904, -3.131], [-8.349, -5.904, -3.131], [-6.262, -4.428, -3.131], [-2.087, -4.428, -3.131], [-6.262, -10.331, -3.131], [-10.436, -10.331, -3.131], [-6.262, -8.855, -1.044], [-10.436, -8.855, -1.044], [-2.087, -2.952, -1.044], [-6.262, -2.952, -1.044], [-4.174, -1.476, -1.044], [-8.349, -1.476, -1.044], [-4.174, -7.38, -1.044], [-8.349, -7.38, -1.044], [-4.174, -5.904, 1.044], [-8.349, -5.904, 1.044], [0.0, 0.0, 1.044], [-4.174, 0.0, 1.044], [-6.262, -10.331, 1.044], [-10.436, -10.331, 1.044], [-2.087, -4.428, 1.044], [-6.262, -4.428, 1.044], [-2.087, -2.952, 3.131], [-6.262, -2.952, 3.131], [-10.436, -8.855, 3.131], [-6.262, -8.855, 3.131], [-4.174, -7.38, 3.131], [-8.349, -7.38, 3.131], [-8.349, -1.476, 3.131], [-4.174, -1.476, 3.131], [0.0, 0.0, 5.218], [-4.174, 0.0, 5.218], [-8.349, -5.904, 5.218], [-4.174, -5.904, 5.218], [-2.087, -4.428, 5.218], [-6.262, -4.428, 5.218], [-10.436, -10.331, 5.218], [-6.262, -10.331, 5.218], [-6.148, -8.733, 7.178], [-8.36, -7.481, 7.209], [-4.123, -7.247, 7.422], [-10.472, -8.858, 7.314], [-8.364, -1.444, 7.354], [-6.289, -2.876, 7.204], [-4.124, -1.512, 7.343], [-2.063, -3.065, 7.457], [-6.013, -10.29, 9.169], [-12.195, -11.63, 9.311], [-8.174, -11.715, 9.315], [-8.599, -6.154, 9.323], [-4.465, -5.794, 9.658], [-6.647, -4.523, 9.056], [-10.14, -10.125, 9.535], [-2.182, -4.512, 9.681], [-7.567, -3.212, 11.05], [-5.675, -8.996, 11.257], [-7.684, -7.097, 11.698], [-5.205, -4.041, 11.935], [-3.409, -7.458, 11.75], [-3.527, -0.628, 11.772], [-7.605, -0.618, 11.804], [-9.752, -9.326, 12.123], [-1.657, -4.222, 12.343], [-5.529, -6.377, 12.543], [-5.534, -1.722, 12.631], [-5.584, -11.535, 12.609], [-4.195, -8.859, 13.845], [-8.403, -6.49, 13.942], [-8.357, -1.802, 13.922], [-8.387, -11.234, 13.899], [-4.146, -4.131, 14.062], [-6.973, -8.805, 13.75], [-6.947, -4.098, 13.839], [-2.754, -6.49, 13.881], [-2.745, -1.755, 13.885], [-11.113, -11.224, 13.868], [-9.702, -8.789, 15.109], [-5.51, -6.404, 15.122], [-5.545, -11.135, 15.112], [-5.526, -1.727, 15.167], [-1.33, -4.05, 15.201], [-7.458, -7.733, 15.734], [-5.712, -8.745, 15.718], [-3.35, -0.617, 15.762], [-5.724, -4.034, 15.803], [-3.368, -10.053, 15.754], [-3.274, -5.379, 15.833], [-7.459, -3.007, 15.804], [-9.888, -6.37, 15.83], [-1.512, -1.648, 15.81], [-9.834, -11.136, 15.789], [-7.682, -10.043, 16.362], [-3.512, -7.709, 16.361], [-7.656, -5.348, 16.396], [-3.478, -2.933, 16.444], [-7.671, -0.597, 16.358], [-6.264, -7.667, 17.754], [-2.072, -5.286, 17.801], [-6.266, -2.948, 17.79], [-2.094, -0.565, 17.782], [-10.432, -10.01, 17.74], [-4.844, -9.976, 17.635], [-9.015, -7.625, 17.609], [-4.821, -5.252, 17.663], [-0.669, -2.901, 17.643], [-4.836, -0.53, 17.67], [-3.431, -7.574, 19.039], [-7.575, -5.202, 19.061], [-3.414, -2.834, 19.078], [-7.591, -0.478, 19.041], [-7.586, -9.927, 19.03], [-7.799, -7.544, 19.624], [-3.615, -5.163, 19.668], [-7.798, -2.814, 19.653], [-3.615, -0.452, 19.661], [-3.631, -9.898, 19.639], [-9.546, -6.532, 19.63], [-5.36, -4.155, 19.662], [-1.19, -1.804, 19.648], [-9.552, -11.238, 19.642], [-5.366, -8.886, 19.639], [-9.765, -8.866, 20.212], [-5.575, -6.492, 20.234], [-1.387, -4.132, 20.242], [-5.574, -1.768, 20.248], [-5.57, -11.219, 20.222], [-8.328, -6.426, 21.63], [-4.135, -4.065, 21.677], [-8.315, -1.719, 21.651], [-8.322, -11.158, 21.645], [-4.163, -8.802, 21.654], [-6.927, -8.777, 21.49], [-2.744, -6.424, 21.513], [-6.895, -4.043, 21.532], [-2.72, -1.684, 21.531], [-11.092, -11.134, 21.507]]}}], "notes_on_the_results": {"notes": ["in cell 1 the two interfaces together are rich in the semiconductor's anions, as the search could choose among a face's endings and add atoms; a real contact with fewer to draw on could have another barrier", "the chemical potentials given are in the middle of the range that the two crystals allow; the search could add or remove atoms at those, as if from a reservoir, and the interface energy includes what that gained; had the two crystals been their only source, with pure elements left over, the same cells would give about 2.0 J/m², or less if those elements reacted in turn", "at electron barriers under 0.09 eV the Fermi level is inside r²SCAN's own conduction band, whose electrons may hold the barrier up"]}, "run_times": ["structure search with the learned potential PET-MAD, 7 runs (186 to 231 atoms): 947 to 1,757 s each on 16 vCPUs (AMD EPYC, Intel Xeon).", "r²SCAN relaxation in our DFT code, 4 runs (186 to 216 atoms): 409 to 716 s each on 16 vCPUs (AMD EPYC, Intel Xeon).", "r²SCAN single point in our DFT code (216 atoms): 251 s on 60 vCPUs (AMD EPYC).", "r²SCAN single point in our DFT code, 2 runs (201 to 203 atoms): 115 to 128 s each on 60 vCPUs (AMD EPYC).", "r²SCAN single point in our DFT code (186 atoms): 178 s on 16 vCPUs (AMD EPYC)."]}